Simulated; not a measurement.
{"material": "amorphous Ga₀.₉In₀.₁O₁.₅ on 4H-SiC", "family": "amorphous insulators on GaN and silicon carbide", "design": {"channel": "4H-SiC", "host": "Ga", "guest": "In", "share": 0.1, "nitrogen": 0}, "what": "band alignment of amorphous Ga₀.₉In₀.₁O₁.₅ on 4H-SiC(0001)", "method": "The line-up is the mean of 10 stacks in r²SCAN, and the insulator's edges are the median of 6 vibrating cells in dielectric-dependent PBE0. All were quenched with the learned potential PET-MAD. The channel's edges are HSE06's, with spin–orbit coupling. The code is our DFT code, but for the channel's lattice and spin–orbit shift and the permittivity, which are VASP's. The interfaces are abrupt, with no interlayer. A stack has a gap if r²SCAN gives it over 0.3 eV at its one k-point. The others are averaged in, and the barriers are unsound if they are the majority. The optical permittivity is from r²SCAN in VASP.", "check_against_measurements": {"summary": "Barriers for holes were compared with 18 photoemission values from three groups, mostly of simple oxides on GaN. A change of insulator within one group's values was 0.63 eV off, against 1.03 eV for predicting no change, but among the metal oxides alone it was hardly better than predicting no change. Barriers for electrons failed the same check (1.6 eV off, no better than no change), and oxynitrides, the interface's own dipole and the other properties are unchecked.", "properties": {"barrier for holes": {"bar": "missed, with an error in a change of 0.63 eV, where 0.5 was allowed and predicting no change gives 1.03", "least_change_taken_as_resolved": "0.65 eV"}}, "failed": {"barrier for electrons": "an error in a change of 1.63 eV, against a bar of 0.50 and 1.60 for predicting no change"}}, "known_limit": "Against 12 measured cases on GaN and SiC, ten of this method's conduction edges were within about 0.8 eV, as often high as low. MgO's was about 3 eV too low, and that of an oxide of Al and Ti 1.5 eV too high. So a change in the barrier for electrons between insulators was no better than predicting none.", "caveats": ["By our own rule, a cell is partly crystallised if its cations' strongest Bragg peak is over half a perfect crystal's. Glassy ones have 0.15 to 0.4 of it, and some lie between.", "The hybrid's gaps of these glasses can miss those of real films by about 2 eV either way. Silica's is 9.9 eV against a measured 8.9 (Afanas'ev and Stesmans, 2000), and MgO's barriers on GaN are 2.3 eV for holes and 0.1 for electrons, against a measured 1.2 and 2.8 (Supardan and colleagues, 2019)."], "percent_of_stacks_with_a_gap": 100.0, "channel_gap_ev": 3.137, "values": {"electron_barrier_ev": -1.228, "hole_barrier_ev": 2.417, "insulator_gap_ev": 4.326, "density_g_cm3": 5.225, "optical_permittivity": 3.548}, "standard_errors_of_sampling": {"electron_barrier_ev": 0.077, "hole_barrier_ev": 0.086, "insulator_gap_ev": 0.078, "density_g_cm3": 0.071, "optical_permittivity": 0.042}, "partly_crystallised_but_counted_with_the_rest": {"stacks": "0 of 10", "cells_of_the_glass": "0 of 6"}, "definitions": "The barrier for holes is the channel's valence edge less the insulator's, and that for electrons is the insulator's conduction edge less the channel's. By our own rule, the glass's valence edge passes over one filled level for every 20 anions, which in oxides usually puts it 0.2 to 0.7 eV under the highest, and with nitrogen can put it further. Its conduction edge passes over up to as many empty levels that are spread over fewer than ten atoms.", "run_times": ["r²SCAN and HSE06 on the channel's crystal in our DFT code (8 atoms): 8 s on 16 vCPUs (Intel Xeon).", "melt, quench and vibrations of the glass with PET-MAD, 6 runs (125 atoms): 2,489 to 2,679 s each on 4 vCPUs (AMD EPYC).", "r²SCAN relaxation of the glass in our DFT code, 6 runs (125 atoms): 216 to 1,384 s each on 16 vCPUs (AMD EPYC, Intel Xeon).", "levels of the glass in our DFT code, once with HSE06 and twice with dielectric-dependent PBE0, 6 runs (125 atoms): 397 to 1,315 s each on 16 vCPUs (AMD EPYC, Intel Xeon).", "melt and quench of the insulator on the channel with PET-MAD, 10 runs (295 atoms): 1,410 to 2,205 s each on 16 vCPUs (AMD EPYC).", "r²SCAN relaxation of the stack in our DFT code, 10 runs (391 atoms): 212 to 518 s each on 16 vCPUs (Intel Xeon)."]}